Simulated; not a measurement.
{"material": "amorphous Zr₆₀La₂₁Ta₁₉ oxide", "family": "amorphous high-κ oxides", "design": {"base": "Zr", "second": "La", "second_percent": 21, "third": "Ta", "third_percent": 19, "fourth": null, "fourth_percent": 0, "nitrogen": 0}, "nominal_atomic_percent": {"La": 7.02, "O": 66.56, "Ta": 6.35, "Zr": 20.07}, "method": "One cell of this glass, which learned potentials quenched from the melt and DFT then relaxed. One cell's values scatter about the glass's. Springs kept the hot anions from pairing. So fast a quench leaves more disorder than a real glass has, and the composition may really crystallise or unmix. VASP then calculated the cells in r²SCAN+rVV10 at one k-point, without spin. A cell counts as relaxed if no force is over 0.15 eV/Å. A learned potential proposes how the ions follow a strain or a field, and directions in which it slides are pinned. That can leave one cell's modulus a fifth too high. The moduli are Voigt's averages, an upper bound. Neighbours are counted within 1.32 times the cation's usual distance to its three nearest anions, and their means are over the cations. The mean bond length averages each kind of bond's median. The formation energy is from the elements' crystals and molecules, whose runs had their own cutoff and k-meshes, with no correction. The electrons' responses are plain r²SCAN's. The spectrum is of independent electrons on a finer mesh, with the empty bands raised by HSE06's shift. Tauc's line is fitted where α is 30,000 to 200,000 per cm, and no gap is given where it ends well below the cells' lowest transitions. The index is at 633 nm, from ε∞ in a finite field, with that spectrum's dispersion.", "check_against_measurements": {"summary": "Against measurements on dense films and bulk glasses of oxides and oxynitrides, this method's mean error, and its root-mean-square error in a change, were: density 1% low and 5% (45 cases); Young's modulus 18% low and 21% (29 cases); index 1% high and 3% (34 cases); dielectric constant κ 3% low and 37% (76 cases); Tauc gap 13% low and 23% (31 cases, and 1 with no value). Over amorphous materials of all sorts, they were 1% high and 2% for 50 bond lengths, and 1% high and 13% for 53 coordination numbers. No formation energy or thermal conductivity was compared.", "properties": {"density": {"bar": "met", "least_change_taken_as_resolved": "12%"}, "Young's modulus": {"bar": "missed, with an error in a change of 21% (23% among films), against a bar of 11% and 64% for predicting no change", "least_change_taken_as_resolved": "26%"}, "refractive index": {"bar": "missed, with an error in a change of 4.1% among films, against a bar of 3.5% and 19% for predicting no change", "least_change_taken_as_resolved": "7%"}, "dielectric constant κ": {"bar": "missed, with an error in a change of 37% (45% among films), against a bar of 15% and 90% for predicting no change", "least_change_taken_as_resolved": "57%"}, "Tauc gap": {"bar": "missed, with an error in a change of 23%, against a bar of 9% and 39% for predicting no change", "least_change_taken_as_resolved": "26%"}, "mean bond length": {"bar": "missed, with an error in a change of 2.7% among films, against a bar of 2% and 22% for predicting no change", "least_change_taken_as_resolved": "4%"}, "mean coordination number": {"bar": "missed, with an error in a change of 13% (15% among films), against a bar of 10% and 69% for predicting no change", "least_change_taken_as_resolved": "17%"}}}, "known_limit": "In the comparison with measurements, five of nine films with much La or Zr had a calculated κ of 1.6 to 1.8 times the measured one, though two of LaLuO₃ had a third too little. So a rise in κ that comes from adding either may not be real.", "atoms_in_the_cell": {"La": 7, "O": 68, "Ta": 7, "Zr": 20}, "density_g_per_cm3": 6.268, "youngs_modulus_gpa": 110.929, "mean_coordination": 6.382, "mean_bond_length_angstrom": 2.179, "formation_energy_ev_per_atom": -3.561, "static_dielectric_constant": 23.199, "refractive_index": 2.147, "tauc_gap_ev": 5.062, "bulk_modulus_gpa": 104.087, "shear_modulus_gpa": 41.943, "electronic_dielectric_constant": 4.451, "hse06_gap_between_levels_at_gamma_ev": 4.891, "failures": [], "structure_from_the_learned_potential": {"cubic_cell_side_angstrom": 11.122, "positions_angstrom": {"La": [[3.813, 8.967, 8.171], [3.49, 3.801, 7.492], [3.455, 3.583, 2.089], [8.897, 0.288, 5.615], [9.601, 7.279, 2.719], [7.187, 3.113, 7.817], [6.928, 10.487, 8.718]], "O": [[2.388, 10.624, 9.611], [2.82, 4.795, 10.112], [3.408, 6.415, 8.188], [7.815, 6.605, 0.676], [1.707, 7.112, 0.576], [11.041, 10.918, 8.517], [8.41, 0.196, 3.284], [9.19, 9.013, 1.078], [8.01, 2.848, 5.505], [7.227, 7.02, 3.266], [7.318, 0.784, 0.847], [1.997, 8.168, 6.265], [10.388, 5.152, 3.403], [4.998, 2.463, 6.163], [0.792, 7.31, 3.761], [8.924, 6.201, 9.462], [5.997, 1.586, 9.384], [6.581, 9.389, 2.165], [0.569, 5.477, 8.695], [5.801, 1.743, 3.845], [10.812, 7.108, 7.057], [4.721, 2.519, 0.43], [1.147, 11.008, 5.853], [4.703, 7.723, 2.352], [3.299, 1.873, 8.804], [3.161, 0.934, 3.921], [4.438, 7.69, 10.33], [8.184, 5.835, 6.928], [0.592, 0.832, 2.778], [4.962, 7.44, 5.114], [5.368, 10.285, 4.226], [5.563, 4.733, 9.126], [2.712, 5.729, 3.071], [1.408, 4.1, 1.166], [10.279, 1.053, 0.23], [10.171, 9.501, 6.175], [7.786, 4.468, 3.619], [10.451, 4.655, 5.756], [0.694, 10.05, 1.15], [5.935, 8.218, 7.84], [10.387, 2.015, 4.973], [2.106, 2.283, 6.434], [9.807, 2.812, 2.505], [9.581, 3.638, 8.096], [3.057, 9.243, 0.96], [10.579, 3.665, 10.778], [7.321, 4.086, 1.041], [10.599, 8.437, 10.212], [10.399, 9.498, 3.493], [10.315, 6.077, 0.677], [3.732, 10.988, 6.794], [8.606, 1.047, 8.107], [4.623, 11.068, 1.45], [8.199, 3.081, 9.983], [7.033, 8.895, 10.622], [1.49, 8.255, 8.762], [4.922, 10.335, 9.99], [1.98, 5.325, 6.153], [7.305, 8.479, 5.307], [2.299, 9.382, 3.514], [5.198, 4.554, 3.295], [0.708, 2.235, 8.736], [8.665, 8.85, 8.722], [1.536, 3.396, 3.722], [6.477, 0.238, 6.377], [4.854, 5.42, 0.766], [2.288, 1.437, 0.821], [5.79, 4.933, 6.244]], "Ta": [[9.459, 3.611, 4.196], [1.646, 6.699, 7.454], [5.994, 8.43, 3.906], [4.383, 5.786, 10.104], [8.691, 7.966, 10.559], [9.9, 5.346, 7.448], [4.853, 0.63, 5.499]], "Zr": [[6.487, 6.968, 6.469], [10.552, 9.024, 8.104], [0.743, 9.186, 4.933], [6.445, 5.589, 2.094], [0.871, 5.336, 10.838], [6.206, 3.627, 4.745], [1.129, 5.308, 4.276], [2.52, 10.966, 2.182], [8.853, 4.85, 10.972], [1.317, 1.622, 4.726], [0.278, 2.398, 1.306], [9.952, 10.698, 1.924], [2.605, 7.613, 2.42], [1.719, 0.76, 7.887], [6.483, 0.264, 2.604], [1.419, 9.04, 10.751], [10.043, 1.86, 9.36], [5.196, 9.135, 0.609], [3.876, 0.964, 10.429], [6.663, 2.4, 11.117]]}}, "structure_relaxed_by_dft": {"cubic_cell_side_angstrom": 11.092, "positions_angstrom": {"La": [[3.786, 8.959, 8.139], [3.487, 3.818, 7.46], [3.464, 3.554, 2.083], [8.902, 0.29, 5.63], [9.578, 7.279, 2.732], [7.152, 3.114, 7.802], [6.913, 10.456, 8.69]], "O": [[2.387, 10.603, 9.582], [2.811, 4.763, 10.063], [3.42, 6.388, 8.153], [7.763, 6.578, 0.638], [1.714, 7.082, 0.587], [11.014, 10.907, 8.48], [8.379, 0.2, 3.303], [9.155, 9.003, 1.071], [7.981, 2.837, 5.496], [7.228, 7.014, 3.239], [7.336, 0.75, 0.847], [1.994, 8.166, 6.264], [10.364, 5.144, 3.368], [4.989, 2.447, 6.165], [0.795, 7.288, 3.769], [8.923, 6.162, 9.404], [5.969, 1.573, 9.374], [6.566, 9.361, 2.171], [0.573, 5.453, 8.655], [5.759, 1.746, 3.828], [10.786, 7.081, 7.036], [4.736, 2.515, 0.442], [1.1, 10.993, 5.837], [4.729, 7.657, 2.332], [3.301, 1.885, 8.772], [3.158, 0.939, 3.914], [4.409, 7.672, 10.311], [8.131, 5.798, 6.904], [0.583, 0.826, 2.775], [4.927, 7.384, 5.094], [5.34, 10.243, 4.216], [5.587, 4.729, 9.103], [2.709, 5.703, 3.065], [1.406, 4.124, 1.166], [10.256, 1.062, 0.237], [10.141, 9.442, 6.162], [7.753, 4.48, 3.623], [10.403, 4.661, 5.727], [0.689, 10.019, 1.154], [5.907, 8.206, 7.838], [10.357, 2.03, 4.971], [2.095, 2.302, 6.4], [9.76, 2.809, 2.498], [9.555, 3.613, 8.066], [3.058, 9.213, 0.973], [10.56, 3.669, 10.76], [7.288, 4.071, 1.046], [10.593, 8.41, 10.189], [10.369, 9.473, 3.479], [10.258, 6.118, 0.648], [3.696, 10.96, 6.767], [8.583, 1.028, 8.093], [4.614, 11.048, 1.444], [8.196, 3.067, 9.966], [7.017, 8.868, 10.601], [1.499, 8.209, 8.753], [4.913, 10.304, 9.96], [1.98, 5.305, 6.12], [7.277, 8.424, 5.313], [2.313, 9.36, 3.515], [5.17, 4.555, 3.297], [0.719, 2.262, 8.707], [8.663, 8.832, 8.713], [1.498, 3.367, 3.653], [6.464, 0.22, 6.355], [4.819, 5.384, 0.758], [2.289, 1.451, 0.825], [5.735, 4.895, 6.246]], "Ta": [[9.418, 3.611, 4.192], [1.646, 6.673, 7.428], [5.981, 8.394, 3.899], [4.373, 5.772, 10.061], [8.689, 7.938, 10.54], [9.852, 5.338, 7.448], [4.835, 0.626, 5.476]], "Zr": [[6.429, 6.927, 6.476], [10.548, 8.994, 8.085], [0.744, 9.163, 4.909], [6.403, 5.596, 2.079], [0.871, 5.329, 10.794], [6.178, 3.611, 4.731], [1.116, 5.283, 4.248], [2.523, 10.942, 2.175], [8.821, 4.836, 10.952], [1.302, 1.622, 4.705], [0.293, 2.417, 1.326], [9.912, 10.697, 1.912], [2.62, 7.582, 2.424], [1.714, 0.784, 7.862], [6.469, 0.256, 2.6], [1.434, 9.016, 10.734], [10.026, 1.854, 9.335], [5.201, 9.105, 0.591], [3.894, 0.978, 10.391], [6.674, 2.374, 0.01]]}}, "run_times": ["melt and quench on the learned potential PET-MAD-S 1.6 (with VASP's single points, to correct its pressure), 6 runs (96 to 104 atoms): 5,587 to 6,894 s each on 4 vCPUs (AMD EPYC).", "r²SCAN+rVV10 relaxation in VASP, 6 runs (96 to 104 atoms): 626 to 1,933 s each on 16 vCPUs (AMD EPYC, Intel Xeon).", "r²SCAN response to a field in VASP, 4 runs (96 to 104 atoms): 2,061 to 3,546 s each on 16 vCPUs (AMD EPYC, Intel Xeon).", "r²SCAN+rVV10 force constants in VASP, 4 runs (96 to 104 atoms): 704 to 925 s each on 16 vCPUs (AMD EPYC).", "r²SCAN+rVV10 elastic constants in VASP, 6 runs (96 to 104 atoms): 817 to 2,073 s each on 16 vCPUs (AMD EPYC, Intel Xeon).", "HSE06 levels in VASP, 4 runs (96 to 104 atoms): 219 to 575 s each on 16 vCPUs (AMD EPYC, Intel Xeon).", "r²SCAN optical spectrum in VASP, 4 runs (96 to 104 atoms): 661 to 1,776 s each on 16 vCPUs (AMD EPYC, Intel Xeon)."]}